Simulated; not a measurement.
{"formula": "NbSe3", "space_group": "P2_1/m", "property": "the elastic constants, and the bulk, shear and Young's moduli", "method": {"name": "small strains, starting from the crystal as relaxed in vdW-DF-cx", "program": "VASP 6.6.1", "run_in": "vdW-DF-cx", "as_run": ["VASP strained the relaxed crystal, in vdW-DF-cx."], "by_quantity": ["bulk modulus: vdW-DF-cx, Hill's mean"], "in_general": "The cell is strained slightly along each independent direction, its atoms are relaxed, and the elastic constants are read from the stresses, in the ground state's own method and magnetic order. The moduli are Hill's means for a dense polycrystal at 0 K. They say how a perfect crystal gives at first, and nothing of when it yields or breaks. Our DFT code, VASP or ABINIT gives the forces and stresses, and our own scripts fit the constants to them. Outside our DFT code they also relax the atoms, and they correct VASP's stress for its cutoff."}, "notes": ["VASP strained the relaxed crystal, in vdW-DF-cx."], "caution": "Some of these results are doubtful; see the notes after them.", "structure": {"cell": {"a": 9.986, "b": 3.463, "c": 15.461, "beta": 108.15}, "sites": [["Nb", "2e", 0.0381, 0.25, 0.3822], ["Nb", "2e", 0.33, 0.25, 0.0374], ["Nb", "2e", 0.3897, 0.25, 0.7078], ["Se", "2e", 0.1251, 0.25, 0.5677], ["Se", "2e", 0.4009, 0.25, 0.2236], ["Se", "2e", 0.462, 0.25, 0.9052], ["Se", "2e", 0.5759, 0.25, 0.4122], ["Se", "2e", 0.7491, 0.25, 0.584], ["Se", "2e", 0.7803, 0.25, 0.251], ["Se", "2e", 0.8315, 0.25, 0.0794], ["Se", "2e", 0.844, 0.25, 0.925], ["Se", "2e", 0.9342, 0.25, 0.7396]], "relaxed_in": "vdW-DF-cx", "starting_structure": "a measured one from the Crystallography Open Database"}, "values": {"bulk_modulus_in_GPa": 48, "shear_modulus_in_GPa": 28, "Young's_modulus_in_GPa": 70}, "notes_on_the_results": {"notes": ["Elastic constants in GPa (atoms relaxed under strains of about 2%, x along a and y in the plane of a and b): C₁₁ = 59.5, C₁₂ = 20.3, C₁₃ = 30.0, C₂₂ = 152, C₂₃ = 25.4, C₃₃ = 106, C₄₄ = 33.8, C₅₅ = 26.0, C₆₆ = 20.1, C₁₅ = 2.8, C₂₅ = 4.8, C₃₅ = 19.3, C₄₆ = 13.0.", "A polycrystal, by Hill's mean: bulk modulus 47.9 GPa, shear modulus 27.6 GPa, Young's modulus 69.6 GPa, Poisson's ratio 0.26. The crystal is so anisotropic that the mean is only a rough guide, since Reuss's and Voigt's bounds put the shear modulus between 23.2 and 32.1 GPa.", "A strain moves atoms by up to 0.12 Å, so a constant may depend on the strain's size."]}, "run_times": {"this_calculation": ["The learned potential PET-OMat, finite-difference Hessian to precondition DFT's relaxation, 9 runs (24 atoms): 14 to 16 s each on 4 vCPUs (AMD EPYC), summing to 2.3 min.", "VASP, vdW-DF-cx relaxation in a fixed cell for the elastic constants, 9 runs (24 atoms, 408 k-points): from 41 min (4 steps) to 2.3 h (5 steps) on 32 vCPUs, summing to 12 h.", "VASP, vdW-DF-cx single point for the elastic constants (24 atoms, 408 k-points): 21 min on 32 vCPUs (AMD EPYC).", "Together these used 392 vCPU-hours."]}}